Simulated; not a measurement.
{"formula": "BaRh3Si6", "space_group": "Cmcm", "property": "relaxed structure and formation energy", "method": {"name": "r²SCAN", "program": "dft", "known_error": "On alloys and other crystals with few anions or none in our tests, it missed measured formation enthalpies by 0.05 eV per atom and volumes by 1.5% on average. Its competing phases and elements may have used any of our builds. Put on one zero, their energies agreed within 0.13 meV per atom in nine of ten, but about one magnetic run in fifty ended in another state."}, "notes": ["A learned potential took the relaxation's first steps, and DFT finished it. No distortion of lower symmetry was looked for, except any that an order of spins or orbitals brings, so the crystal may be unstable against one.", "The hull is built from a list of measured and predicted phases of these elements, in the same method. Most of those were relaxed by a learned potential and then loosely by DFT, which in a few left the potential's cell as it was.", "In our tests the cohesive energies of 22 transition metals missed by 0.4 eV per atom on average, and a compound carries its elements' errors in proportion.", "The states at the Fermi level are averaged over about 0.1 eV.", "A label such as Rh1 counts that element's sites, in the structure's order.", "The formation energy is relative to bcc Ba, fcc Rh and diamond Si.", "Our list of phases has no other structure of this formula, so none was compared."], "structure": {"cell": {"a": 7.207, "b": 23.38, "c": 4.155}, "sites": [["Ba", "4c", 0, 0.0817, 0.25], ["Rh", "4c", 0, 0.5386, 0.25], ["Rh", "8g", 0.2027, 0.711, 0.25], ["Si", "4c", 0, 0.2509, 0.25], ["Si", "4c", 0, 0.6345, 0.25], ["Si", "8g", 0.1678, 0.4359, 0.25], ["Si", "8g", 0.1916, 0.829, 0.25]], "relaxed_in": "r²SCAN", "before_relaxation": {"source": "a guess, made by putting other elements into another crystal's structure, and relaxing or resizing it with learned potentials", "space_group": "Cmcm", "cell": {"a": 7.218, "b": 23.354, "c": 4.169}, "sites": [["Ba", "4c", 0, 0.0807, 0.25], ["Rh", "4c", 0, 0.538, 0.25], ["Rh", "8g", 0.2014, 0.7111, 0.25], ["Si", "4c", 0, 0.2508, 0.25], ["Si", "4c", 0, 0.6345, 0.25], ["Si", "8g", 0.1678, 0.4367, 0.25], ["Si", "8g", 0.1857, 0.8284, 0.25]]}}, "values": {"formation_energy_eV_per_atom": -0.51, "energy_above_hull_meV_per_atom": 144, "cohesive_energy_eV_per_atom": 5.15, "band_gap_eV": 0.0, "states_at_fermi_level_per_eV_per_atom": 0.31, "unenhanced_sommerfeld_coefficient_mJ_per_K2_per_mol_of_atoms": 0.72, "density_g_per_cm3": 5.83, "volume_Å3_per_atom": 17.5, "magnetic_order": "none", "dimensions_of_bonding": 3, "is_polar": false, "nearest_neighbours_Å": {"Rh–Si": 2.24, "Si–Si": 2.42, "Ba–Si": 3.2}, "neighbours": {"Ba": "8 Si (4 at 3.20 and 4 at 3.25 Å) [2 more Si at 3.81 Å]", "Rh1": "7 Si (1 at 2.24, 4 at 2.48 and 2 at 2.69 Å) and 2 Rh at 2.75 Å", "Rh2": "7 Si (4 at 2.31 to 2.40 and 3 at 2.69 to 2.76 Å) and 3 Rh (2 at 2.85 and 1 at 2.92 Å)", "Si1": "6 Rh (2 at 2.34 and 4 at 2.69 Å, the nearest two 133° apart) and 2 Si at 2.88 Å", "Si2": "3 Rh (1 at 2.24 and 2 at 2.31 Å)", "Si3": "4 Si (1 at 2.42, 1 at 2.70 and 2 at 2.91 Å), 3 Rh (2 at 2.48 and 1 at 2.69 Å) and 2 Ba at 3.20 Å", "Si4": "3 Rh (2 at 2.40 and 1 at 2.76 Å, the nearest two 120° apart), 3 Si (1 at 2.70, 1 at 2.76 and 1 at 2.88 Å) and 2 Ba at 3.25 Å [4 more Si at 3.12 to 3.16 Å]"}, "shortest_distances_of_other_pairs_Å": {"Ba–Rh": 3.7}, "lowest_mixture_of_other_formulas": [{"formula": "Rh3Si4", "space_group": "Pnma", "share_of_atoms": 0.7, "formation_energy_eV_per_atom": -0.739, "structure_is_from": "the Materials Project"}, {"formula": "BaSi2", "space_group": "Pnma", "share_of_atoms": 0.3, "formation_energy_eV_per_atom": -0.456, "structure_is_from": "the Materials Project"}], "energy_above_that_mixture_meV_per_atom": 144}, "notes_on_the_results": {"notes": ["The relaxed crystal is itself among the listed phases, one built by analogy with a form of BaRh₃Pb₆.", "No lower state came from starting with parallel or opposed spins."]}, "run_times": {"relaxation_and_ground_state": ["The learned potential PET-MAD, first guess at the structure, which DFT may not use (20 atoms): 20 s on 4 vCPUs (AMD EPYC).", "r²SCAN single point, 4 runs (20 atoms): from 28 s (96 k-points, light settings) to 46 s (32 k-points, spin-polarised) on 4 vCPUs (Intel Xeon), summing to 2.4 min.", "r²SCAN single point, 10 runs: from 7 s (20 atoms, 96 k-points, spin-polarised, light settings) to 53 s (40 atoms, 60 k-points, spin-polarised, light settings) on 16 vCPUs, summing to 4.0 min.", "r²SCAN relaxation (20 atoms, 112 k-points, 8 steps): 29 s on 16 vCPUs (Intel Xeon).", "r²SCAN single point with band energies (20 atoms, 120 k-points, bands at 142 k-points): 10 s on 16 vCPUs (AMD EPYC).", "Together these used 85 vCPU-minutes."]}}